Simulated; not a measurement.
{"title": "On β-ZrF₄(100), SiHCl(CH₃)₂ hands one Cl to one Zr atom, and leaves with one of the surface's halogen atoms", "sort": "barrier of a ligand exchange", "process": "A model of a step in thermal atomic layer etching. Materials and reagents are varied systematically, so this pair needn't be a known or workable etch.", "equation": "F* + SiHCl(CH₃)₂ → Cl* + SiHF(CH₃)₂", "notation": "A star marks what is bound to the surface. Each gas is the one written molecule, though some would condense or form dimers, as those of Al and Ga do strongly.", "surface": "β-ZrF₄(100). The reacting atom is one of the top Zr atoms, chosen for its low coordination. It starts with 6 F as neighbours, of which 1 F is terminal. Only paths that hand the ligand to that atom were searched.", "series": [{"series": "On fluorides and fluorinated surfaces, SiHCl(CH₃)₂ hands one Cl to a metal atom, and leaves with one of the surface's halogen atoms", "what_changes": "the surface", "here": "β-ZrF₄(100)"}, {"series": "On surfaces of ZrF₄, SiHCl(CH₃)₂ hands one Cl to a metal atom, and leaves with one of the surface's halogen atoms", "what_changes": "the face or the site", "here": "β-ZrF₄(100)"}, {"series": "On β-ZrF₄(100), a reagent hands one Cl to one Zr atom, and leaves with one of the surface's halogen atoms", "what_changes": "the reagent", "here": "SiHCl(CH₃)₂"}, {"series": "On β-ZrF₄(100), a compound of Si hands one Cl to one Zr atom, and leaves with one of the surface's halogen atoms", "what_changes": "the ligands that stay", "here": "SiHCl(CH₃)₂"}], "method": {"slab": "The slab was cut from the crystal, at r²SCAN+rVV10's lattice, as a stoichiometric and nonpolar one whose ending the learned potential PET-MAD chose. Both its sides were relaxed in r²SCAN+rVV10 before its lowest atoms were held. For this record DFT relaxed all but the 54 held atoms of the slab's 160 (Zr₃₂F₁₂₈), in a periodic cell of 12.59 by 12.59 Å at 75° (1.54 nm²) that is 30 Å high.", "dft": "Plane-wave PAW DFT, with a cutoff of 570 eV (around which the plane waves fade out), the Γ point alone, Gaussian smearing of 0.02 eV and a dipole correction. Each gas is one molecule in a box, at the same cutoff. Structures were converged on r²SCAN+rVV10's own forces, to 0.03 eV/Å unless a doubt says otherwise, by our optimiser, in which a learned potential only chooses the next point. Each energy is then a single point with a search for lower electronic states, magnetic ones included. The values in HSE06-D3(BJ), rev-vdW-DF2, RPBE and ωB97M-V are such single points on r²SCAN+rVV10's structures, and not those methods' own minima or saddles. RPBE has no dispersion term, so can put a state that dispersion binds, as it does a large adsorbed molecule, far too high.", "search": "Paths were searched with the potential PET-MAD (PET-MAD-S 1.6, learned from r²SCAN without spin), with D3(BJ) added. From 15 choices of reacting atoms it relaxed 283 poses with the bonds half made, tried to climb from 46 of them to saddles, and drove the bonds from 20 other starts, and found 31 paths, repeats included. The choices were of these sorts: Si goes to a terminal F of the same Zr atom; Si goes to a terminal F that isn't bonded to that Zr atom; Si goes to a bridging F of the same Zr atom; Si goes to a bridging F that isn't bonded to that Zr atom. 6 of the lowest paths were then tried in DFT. The record gives one that runs downhill from the gas if there is one, and otherwise the lowest, preferring those without side reactions. Each saddle has a negative curvature in DFT, and was followed down on both sides. A lower path, or another reaction altogether, may exist. Any barrier between the gas and the path's start wasn't searched for in DFT. Where a path's products lie above its saddle, it was ranked mostly by their energy in the potential. The potential also searched for deeper bound states, from about 30 starts in which the ligand had already passed.", "zero_point_terms": "They are harmonic, from the vibrations of 18 atoms at and around the reacting bonds, with all the others held.", "warnings": "The optimiser's points go through the program's interface for dynamics, which can warn of a trajectory's energy whenever the search jumps to an unrelated structure. A real change of electronic state at a given structure shows against its single point, and is then listed as a doubt."}, "known_errors": ["This sort missed our check against the temperatures at which chlorosilanes begin to exchange Cl for F on fluoride powders, which tests only an order. Over 14 cases, the path's highest point over the free reagent in r²SCAN+rVV10 put 16 of 22 like pairs (73%) in the measured order, where the mark was 75% and chance gives 50%. No other reagent or sort of surface was tested. Si(CH₃)₄, which doesn't react, lay above SiCl₄ on 5 of the 5 fluorides that have both values, where the mark was 5 of 6. No single step's measured barrier was found.", "A search with twice the effort and another seed led DFT to a highest saddle or a product over 0.1 eV lower in 8 of 28 repeated cases (by up to 1.19 eV), and to another sort of outcome in 3. On bare oxides alone, it found a lower one in 4 of 7. A finer k-mesh changed 14 cases' energies by 0.003 eV on average (0.4% of their mean size), and by at most 0.01.", "Molecules and crystals passed our check of the changes between like cases, against measured or tabulated enthalpies, which include the vibrations that these energies lack. r²SCAN+rVV10's mean errors, with their shares of the enthalpies' mean size, were 0.17 eV (5%) for 19 sublimations of halides, 0.10 eV (9%) for 13 gaseous dimers and adducts, 0.31 eV (33%) for 9 gas reactions that each exchange two to four F for Cl (half of it from InF₃ alone) and 0.33 eV (35%) for 4 reactions that form gaseous acetylacetonates. In the first two groups its values mostly lie above the enthalpies. On r²SCAN+rVV10's structures the four shares were 4, 8, 50 and 52% in HSE06-D3(BJ); 11, 10, 39 and 46% in rev-vdW-DF2; 43, 42, 41 and 53% in RPBE; 4, 5, 35 and 24% in ωB97M-V.", "Energies are electronic ones, extrapolated to no smearing, with no zero-point, thermal or entropy terms and no spin–orbit coupling. They hold for this slab and coverage, and the slab's size wasn't varied for this case."], "reacting_bonds": {"site_and_mechanism": "Si goes to a terminal F of the same Zr atom", "bonds_to_form": ["Cl163–Zr25", "Si161–F143"], "bonds_to_break": ["Si161–Cl163"], "bonds_free_to_break_or_stay": ["F143–Zr25"]}, "outcome": "One saddle was found on the path. Off this path, a larger rise is the leaving molecule's desorption (with any later settling of the surface), after the exchange, from the most strongly bound state that a separate search found.", "values": [{"quantity": "barrier", "definition": "The energy of the saddle less that of the adsorbed complex. The path itself starts 0.21 eV above the latter, and no barrier between those two was calculated.", "eV": {"r²SCAN+rVV10": 0.87, "HSE06-D3(BJ)": 0.88, "rev-vdW-DF2": 0.82, "RPBE": 0.79, "ωB97M-V": 0.9}, "agreement": "The slab's 4 methods with dispersion span 0.08 eV, or 9% of r²SCAN+rVV10's value.", "zero_point_term_to_add_eV": {"r²SCAN+rVV10": 0.0}}, {"quantity": "saddle's energy from the gas", "definition": "The energy of the saddle less that of the reactants apart. It's negative where the saddle lies below the gas's level.", "eV": {"r²SCAN+rVV10": -0.07, "HSE06-D3(BJ)": -0.02, "rev-vdW-DF2": 0.1, "RPBE": 1.1, "ωB97M-V": -0.07}, "agreement": "The slab's 4 methods with dispersion disagree on the sign, and span 0.17 eV. RPBE, without dispersion, has the opposite sign to r²SCAN+rVV10.", "zero_point_term_to_add_eV": {"r²SCAN+rVV10": 0.04}}, {"quantity": "reverse barrier", "definition": "The energy of the saddle less that of the path's end.", "eV": {"r²SCAN+rVV10": 0.9, "HSE06-D3(BJ)": 0.91, "rev-vdW-DF2": 0.79, "RPBE": 0.71, "ωB97M-V": 0.91}, "agreement": "The slab's 4 methods with dispersion span 0.12 eV, or 13% of r²SCAN+rVV10's value.", "zero_point_term_to_add_eV": {"r²SCAN+rVV10": -0.02}}, {"quantity": "largest rise", "definition": "Each method's own largest rise from one state to a later one, between the reactants and the products, among the path's states that it calculated. In r²SCAN+rVV10 it's from the adsorbed complex to the saddle.", "eV": {"r²SCAN+rVV10": 0.87, "HSE06-D3(BJ)": 0.88, "rev-vdW-DF2": 0.82, "RPBE": 1.1, "ωB97M-V": 0.9}, "agreement": "The slab's 4 methods with dispersion span 0.08 eV, or 9% of r²SCAN+rVV10's value.", "zero_point_term_to_add_eV": {"r²SCAN+rVV10": 0.0}}, {"quantity": "adsorption energy", "definition": "The energy of the adsorbed complex less that of the reactants apart. It's negative where the gas binds, before it reacts. Only places near the reacting sites were searched.", "eV": {"r²SCAN+rVV10": -0.94, "HSE06-D3(BJ)": -0.9, "rev-vdW-DF2": -0.73, "RPBE": 0.31, "ωB97M-V": -0.97}, "agreement": "The slab's 4 methods with dispersion agree on the sign, and span 0.24 eV, or 26% of r²SCAN+rVV10's value. RPBE, without dispersion, has the opposite sign to r²SCAN+rVV10.", "zero_point_term_to_add_eV": {"r²SCAN+rVV10": 0.04}}, {"quantity": "reaction energy", "definition": "The energy of the products apart less that of the reactants apart. It's negative where the step releases energy. The surface after was relaxed from this path's end, and may not be in its lowest form.", "eV": {"r²SCAN+rVV10": -0.14, "HSE06-D3(BJ)": -0.12, "rev-vdW-DF2": -0.08, "RPBE": 0.06, "ωB97M-V": -0.11}, "agreement": "The slab's 4 methods with dispersion agree on the sign, and span 0.06 eV, or 43% of r²SCAN+rVV10's value. RPBE, without dispersion, has the opposite sign to r²SCAN+rVV10.", "zero_point_term_to_add_eV": {"r²SCAN+rVV10": 0.0}}, {"quantity": "reaction energy before anything leaves", "definition": "The energy of the path's end less that of the reactants apart.", "eV": {"r²SCAN+rVV10": -0.97, "HSE06-D3(BJ)": -0.93, "rev-vdW-DF2": -0.69, "RPBE": 0.38, "ωB97M-V": -0.98}, "agreement": "The slab's 4 methods with dispersion agree on the sign, and span 0.29 eV, or 30% of r²SCAN+rVV10's value. RPBE, without dispersion, has the opposite sign to r²SCAN+rVV10.", "zero_point_term_to_add_eV": {"r²SCAN+rVV10": 0.05}}, {"quantity": "desorption energy of what leaves", "definition": "The energy of the products apart less that of the path's end. It includes the surface's relaxation afterwards, and no barrier to it was searched for.", "eV": {"r²SCAN+rVV10": 0.83, "HSE06-D3(BJ)": 0.8, "rev-vdW-DF2": 0.61, "RPBE": -0.33, "ωB97M-V": 0.88}, "agreement": "The slab's 4 methods with dispersion agree on the sign, and span 0.27 eV, or 33% of r²SCAN+rVV10's value. RPBE, without dispersion, has the opposite sign to r²SCAN+rVV10.", "zero_point_term_to_add_eV": {"r²SCAN+rVV10": -0.05}}, {"quantity": "energy of the deepest bound state that a separate search found", "definition": "From the reactants apart. The potential proposed it, and DFT relaxed it. The way into it wasn't calculated. In it the exchange is done, and the molecule that is to leave is still adsorbed. It has the bonds Zr25–F143 2.25, Zr25–Cl163 2.34, F143–Si161 1.70, Si161–H162 1.48, Si161–C164 1.83 and Si161–C168 1.84 Å.", "eV": {"r²SCAN+rVV10": -1.27, "HSE06-D3(BJ)": -1.2, "rev-vdW-DF2": -0.99, "RPBE": 0.1, "ωB97M-V": -1.28}, "agreement": "The slab's 4 methods with dispersion agree on the sign, and span 0.29 eV, or 23% of r²SCAN+rVV10's value. RPBE, without dispersion, has the opposite sign to r²SCAN+rVV10."}, {"quantity": "rise from that state", "definition": "The energy of the leaving gas and the surface after the step, less that state's. It is the leaving molecule's desorption (with any later settling of the surface), after the exchange, from the most strongly bound state that a separate search found. It matters only if the molecule reaches that state. The other values count from the path's own states.", "eV": {"r²SCAN+rVV10": 1.13, "HSE06-D3(BJ)": 1.07, "rev-vdW-DF2": 0.91, "RPBE": -0.05, "ωB97M-V": 1.17}, "agreement": "The slab's 4 methods with dispersion span 0.26 eV, or 23% of r²SCAN+rVV10's value. RPBE, without dispersion, has the opposite sign to r²SCAN+rVV10."}], "rate_constants": {"about": "log₁₀ of rates in s⁻¹ over one saddle at one site, by harmonic transition-state theory. Each takes its method's energies, and r²SCAN+rVV10's quantum vibrations of the atoms that the zero-point terms cover, with those under 50 cm⁻¹ raised to that. The spread is that of the methods with dispersion. It isn't the whole error, since tunnelling, other paths, anharmonic motion and the other atoms' entropy are left out. None is given where a barrier is too low for the theory, or from a molecule that the method binds by under 3kT. They haven't been checked against measurements, and aren't rates of growth or etching.", "tables": [{"of": "From the gas over the saddle. It's for a free site and an ideal gas at 1 Torr, and holds while adsorbed molecules mostly desorb again. None is given where they would mostly fill the site.", "rates": [{"celsius": 150, "log10_per_second": {"r²SCAN+rVV10": -0.3, "HSE06-D3(BJ)": -0.9, "rev-vdW-DF2": -2.3, "RPBE": -14.2, "ωB97M-V": -0.3}, "spread_in_decades": 2.0}, {"celsius": 250, "log10_per_second": {"r²SCAN+rVV10": -0.3, "HSE06-D3(BJ)": -0.8, "rev-vdW-DF2": -1.9, "RPBE": -11.5, "ωB97M-V": -0.3}, "spread_in_decades": 1.6}, {"celsius": 350, "log10_per_second": {"r²SCAN+rVV10": -0.2, "HSE06-D3(BJ)": -0.6, "rev-vdW-DF2": -1.6, "RPBE": -9.7, "ωB97M-V": -0.2}, "spread_in_decades": 1.4}]}, {"of": "From the adsorbed complex over the saddle. The molecule can desorb instead, so this doesn't rank gases by how readily they react.", "rates": [{"celsius": 150, "log10_per_second": {"r²SCAN+rVV10": 1.4, "HSE06-D3(BJ)": 1.3, "rev-vdW-DF2": 2.0, "RPBE": null, "ωB97M-V": 1.1}, "spread_in_decades": 0.9}, {"celsius": 250, "log10_per_second": {"r²SCAN+rVV10": 3.4, "HSE06-D3(BJ)": 3.3, "rev-vdW-DF2": 3.8, "RPBE": null, "ωB97M-V": 3.1}, "spread_in_decades": 0.7}, {"celsius": 350, "log10_per_second": {"r²SCAN+rVV10": 4.7, "HSE06-D3(BJ)": 4.7, "rev-vdW-DF2": 5.1, "RPBE": null, "ωB97M-V": 4.5}, "spread_in_decades": 0.6}]}, {"of": "Backwards from the path's end over the saddle. The molecule can desorb instead, so this doesn't rank gases by how readily they react.", "rates": [{"celsius": 150, "log10_per_second": {"r²SCAN+rVV10": 1.6, "HSE06-D3(BJ)": 1.6, "rev-vdW-DF2": 3.0, "RPBE": null, "ωB97M-V": 1.5}, "spread_in_decades": 1.5}, {"celsius": 250, "log10_per_second": {"r²SCAN+rVV10": 3.7, "HSE06-D3(BJ)": 3.6, "rev-vdW-DF2": 4.7, "RPBE": null, "ωB97M-V": 3.6}, "spread_in_decades": 1.1}, {"celsius": 350, "log10_per_second": {"r²SCAN+rVV10": 5.1, "HSE06-D3(BJ)": 5.0, "rev-vdW-DF2": 6.0, "RPBE": null, "ωB97M-V": 5.0}, "spread_in_decades": 1.0}]}]}, "states": {"about": "All of these are r²SCAN+rVV10's, unless a key names another method. An atom's number is its place in the cell, and a bonded neighbour is any atom within about 1.3 times the sum of the covalent radii, which at a saddle can be a mere contact. Energies count from the surface before the step, with any arriving gas far away. An imaginary wavenumber is from DFT's curvature along a direction that the optimiser's model gave, so its size is a lower limit. A slab's gap and edges are those of the whole thin slab at its k-points, surface states and underside included, so they aren't the material's own. Where a molecule has no bound empty level, its LUMO is a state of its box. The dipole is the whole cell's, and is positive where its positive end is on top.", "in_order": [{"state": "the surface before the step", "is": "a minimum", "lengths_Å": {"F143–Zr25": 1.88}, "bonded_neighbours_Å": {"Zr25": "F143 1.88, F133 2.02, F110 2.03, F119 2.04, F124 2.05, F116 2.12", "F143": "Zr25 1.88"}, "bader_charges_e": {"Zr25": 2.88, "F143": -0.65}, "gap_eV": {"r²SCAN+rVV10": 5.56, "HSE06-D3(BJ)": 7.06}, "band_edges_from_the_vacuum_eV": {"r²SCAN+rVV10": {"highest_filled": -10.82, "lowest_empty": -5.26}, "HSE06-D3(BJ)": {"highest_filled": -11.98, "lowest_empty": -4.92}}, "dipole_e_Å": 0.01}, {"state": "the arriving gas", "is": "a molecule of SiC₂H₇Cl", "lengths_Å": {"Si161–Cl163": 2.07}, "bonded_neighbours_Å": {"Si161": "H162 1.48, C164 1.86, C168 1.86, Cl163 2.07", "Cl163": "Si161 2.07"}, "bader_charges_e": {"Si161": 2.92, "Cl163": -0.8}, "homo_lumo_gap_eV": {"r²SCAN+rVV10": 7.35, "HSE06-D3(BJ)": 7.63}}, {"state": "the adsorbed complex", "is": "a minimum off the path, the lowest that was found with the gas whole, which may lie at another site", "energy_eV": -0.94, "lengths_Å": {"Si161–Cl163": 2.16, "Cl163–Zr25": 2.8, "Cl163–Zr32": 3.72}, "bonded_neighbours_Å": {"Zr25": "F143 1.89, F119 2.06, F133 2.06, F110 2.07, F116 2.09, F124 2.09, Cl163 2.80", "Zr32": "F150 1.89, F111 2.07, F135 2.08, F138 2.08, F115 2.10, F140 2.14, F137 2.20", "Si161": "H162 1.48, C164 1.84, C168 1.84, Cl163 2.16", "Cl163": "Si161 2.16, Zr25 2.80"}, "bader_charges_e": {"Zr25": 2.87, "Zr32": 2.9, "Si161": 2.89, "Cl163": -0.75, "sum over the atoms from the gas": 0.12}, "gap_eV": {"r²SCAN+rVV10": 3.91, "HSE06-D3(BJ)": 4.91}, "dipole_e_Å": 0.73}, {"state": "the path's start", "is": "a minimum", "energy_eV": -0.73, "lengths_Å": {"Cl163–Zr25": 2.76, "Si161–F143": 3.18, "Si161–Cl163": 2.16, "F143–Zr25": 1.9}}, {"state": "the saddle", "is": "a saddle", "energy_eV": -0.07, "lengths_Å": {"Cl163–Zr25": 2.5, "Si161–F143": 2.04, "Si161–Cl163": 2.53, "F143–Zr25": 2.06}, "angles_deg": {"Si161–Cl163–Zr25": 93, "F143–Zr25–Cl163": 71, "Cl163–Si161–F143": 71, "Zr25–F143–Si161": 125}, "imaginary_wavenumber_per_cm": 207, "bonded_neighbours_Å": {"Zr25": "F119 2.04, F110 2.05, F133 2.06, F143 2.06, F124 2.11, F116 2.11, Cl163 2.50", "F143": "Si161 2.04, Zr25 2.06", "Si161": "H162 1.49, C168 1.84, C164 1.84, F143 2.04, Cl163 2.53", "Cl163": "Zr25 2.50, Si161 2.53"}, "bader_charges_e": {"Zr25": 2.85, "F143": -0.8, "Si161": 2.88, "Cl163": -0.63}, "gap_eV": {"r²SCAN+rVV10": 3.18, "HSE06-D3(BJ)": 4.16}, "dipole_e_Å": 0.47}, {"state": "the path's end", "is": "a minimum", "energy_eV": -0.97, "lengths_Å": {"Cl163–Zr25": 2.37, "Si161–F143": 1.71, "Si161–Cl163": 3.46, "F143–Zr25": 2.21}, "bonded_neighbours_Å": {"Zr25": "F116 2.04, F119 2.05, F110 2.07, F133 2.07, F124 2.13, F143 2.21, Cl163 2.37", "F143": "Si161 1.71, Zr25 2.21", "Si161": "H162 1.47, F143 1.71, C164 1.83, C168 1.84", "Cl163": "Zr25 2.37"}, "bader_charges_e": {"Zr25": 2.82, "F143": -0.86, "Si161": 2.99, "Cl163": -0.59}, "gap_eV": {"r²SCAN+rVV10": 3.65, "HSE06-D3(BJ)": 4.68}, "dipole_e_Å": 0.6}, {"state": "the surface after the step", "is": "a minimum", "lengths_Å": {"Cl163–Zr25": 2.32}, "bonded_neighbours_Å": {"Zr25": "F133 2.01, F110 2.03, F119 2.04, F124 2.05, F116 2.12, Cl163 2.32", "Cl163": "Zr25 2.32"}, "bader_charges_e": {"Zr25": 2.79, "Cl163": -0.56}, "gap_eV": {"r²SCAN+rVV10": 4.13, "HSE06-D3(BJ)": 5.16}, "band_edges_from_the_vacuum_eV": {"r²SCAN+rVV10": {"highest_filled": -9.35, "lowest_empty": -5.22}, "HSE06-D3(BJ)": {"highest_filled": -10.04, "lowest_empty": -4.88}}, "dipole_e_Å": 0.04}, {"state": "the leaving gas", "is": "a molecule of SiC₂H₇F", "lengths_Å": {"Si161–F143": 1.61}, "bonded_neighbours_Å": {"F143": "Si161 1.61", "Si161": "H162 1.49, F143 1.61, C164 1.85, C168 1.85"}, "bader_charges_e": {"F143": -0.88, "Si161": 3.03}, "homo_lumo_gap_eV": {"r²SCAN+rVV10": 7.66, "HSE06-D3(BJ)": 8.0}}]}, "structures": {"about": "Positions in Å of the reacting groups and the atoms that hold them, with the vacuum along +z. The minima and saddles are r²SCAN+rVV10's. The slab is periodic in its plane, so two bonded atoms may be printed a cell apart.", "the path's start": "Zr25 15.15 11.81 17.94; F110 17.06 11.09 18.16; F116 16.03 12.88 16.33; F119 13.27 11.78 17.10; F124 15.27 10.40 16.41; F133 14.47 13.71 18.26; F143 14.45 10.44 19.06; Si161 15.51 11.27 21.94; H162 16.10 11.96 23.11; Cl163 16.03 12.70 20.41; C164 16.37 9.68 21.56; H165 16.00 9.23 20.64; H166 17.45 9.84 21.46; H167 16.21 8.98 22.38; C168 13.67 11.21 22.03; H169 13.37 10.60 22.89; H170 13.25 12.21 22.17; H171 13.23 10.77 21.13", "the saddle": "Zr25 15.16 11.80 17.99; F110 17.08 11.11 18.14; F116 15.99 12.86 16.36; F119 13.26 11.74 17.25; F124 15.26 10.38 16.44; F133 14.54 13.74 18.27; F143 14.50 10.12 18.98; Si161 14.57 9.85 21.00; H162 15.24 10.26 22.26; Cl163 15.50 12.13 20.44; C164 15.18 8.13 20.71; H165 14.75 7.64 19.84; H166 16.27 8.08 20.63; H167 14.89 7.58 21.61; C168 12.75 10.07 21.18; H169 12.49 9.66 22.16; H170 12.45 11.12 21.16; H171 12.20 9.53 20.41", "the path's end": "Zr25 15.18 11.90 17.93; F110 17.06 11.06 18.11; F116 16.04 12.87 16.35; F119 13.23 11.49 17.42; F124 15.26 10.38 16.43; F133 14.16 13.70 17.89; F143 14.70 10.08 19.10; Si161 14.85 9.51 20.71; H162 16.18 10.01 21.11; Cl163 15.75 12.78 20.06; C164 14.78 7.68 20.64; H165 13.79 7.30 20.40; H166 15.51 7.27 19.95; H167 15.05 7.30 21.64; C168 13.44 10.31 21.58; H169 13.42 9.98 22.63; H170 13.51 11.40 21.58; H171 12.50 10.02 21.12", "the deeper bound state": "Zr25 15.19 11.88 17.92; F110 17.05 11.00 18.18; F116 16.01 12.86 16.27; F119 13.28 11.62 17.17; F124 15.27 10.35 16.50; F133 14.25 13.69 18.16; F143 16.52 13.26 19.08; Si161 16.86 13.66 20.71; H162 15.50 13.80 21.27; Cl163 14.51 10.85 19.92; C164 17.80 15.23 20.63; H165 18.77 15.08 20.14; H166 17.25 16.02 20.13; H167 18.01 15.57 21.65; C168 17.78 12.22 21.38; H169 17.21 11.29 21.31; H170 18.73 12.08 20.86; H171 17.99 12.39 22.44"}, "run_times": ["search for a molecule's low forms with the learned potential OrbMol-v2, 2 runs (11 atoms): 16 s each on 8 vCPUs (AMD EPYC).", "search for the step's paths with the learned potential PET-MAD and D3(BJ) (171 atoms): 6,895 s on 16 vCPUs (AMD EPYC).", "r²SCAN+rVV10 relaxation, with the learned potential PET-MAD choosing the steps, 13 runs (160 to 171 atoms): 44 to 212 s each on 16 vCPUs (AMD EPYC, Intel Xeon).", "r²SCAN+rVV10 single point, with a search for lower electronic states, 16 runs (160 to 171 atoms): 111 to 479 s each on 16 vCPUs (AMD EPYC, Intel Xeon).", "r²SCAN+rVV10 relaxation of a molecule in the DFT code, with the learned potential PET-MAD choosing the steps, 3 runs (11 atoms): 23 to 30 s each on 8 vCPUs (AMD EPYC).", "r²SCAN+rVV10 single point of a molecule in the DFT code, with a search for lower electronic states, 5 runs (11 atoms): 29 to 39 s each on 8 vCPUs (AMD EPYC).", "r²SCAN+rVV10 search for saddles and their ends in the DFT code, with the learned potential PET-MAD choosing the steps (171 atoms): 1,651 s on 16 vCPUs (AMD EPYC).", "rev-vdW-DF2 single point of a molecule in the DFT code, with a search for lower electronic states, 4 runs (11 atoms): 20 to 28 s each on 8 vCPUs (AMD EPYC).", "RPBE single point of a molecule in the DFT code, with a search for lower electronic states, 4 runs (11 atoms): 12 to 15 s each on 8 vCPUs (AMD EPYC).", "HSE06-D3(BJ) single point of a molecule in the DFT code, with a search for lower electronic states, 4 runs (11 atoms): 26 to 35 s each on 8 vCPUs (AMD EPYC).", "ωB97M-V single point of a molecule in the DFT code, with a search for lower electronic states, 2 runs (11 atoms): 77 to 90 s each on 8 vCPUs (AMD EPYC).", "rev-vdW-DF2 single point, with a search for lower electronic states, 4 runs (160 to 171 atoms): 52 to 159 s each on 16 vCPUs (AMD EPYC, Intel Xeon).", "RPBE single point, with a search for lower electronic states, 4 runs (160 to 171 atoms): 42 to 266 s each on 16 vCPUs (AMD EPYC, Intel Xeon).", "HSE06-D3(BJ) single point, with a search for lower electronic states, 3 runs (160 atoms): 20 to 23 s each on one H200.", "ωB97M-V single point, with a search for lower electronic states, 3 runs (160 atoms): 55 to 68 s each on one H200.", "rev-vdW-DF2 single points on 4 structures in the DFT code, with a search for lower electronic states (171 atoms): 273 s on 16 vCPUs (AMD EPYC).", "RPBE single points on 4 structures in the DFT code, with a search for lower electronic states (171 atoms): 225 s on 16 vCPUs (AMD EPYC).", "HSE06-D3(BJ) single points on 4 structures in the DFT code, with a search for lower electronic states (171 atoms): 98 s on one H100.", "ωB97M-V single points on 4 structures in the DFT code, with a search for lower electronic states (171 atoms): 261 s on one H200.", "r²SCAN+rVV10 force constants by finite differences in the DFT code, 5 runs (160 to 171 atoms): 465 to 1,552 s each on 16 vCPUs (AMD EPYC).", "r²SCAN+rVV10 force constants by finite differences in the DFT code, 2 runs (11 atoms): 236 to 246 s each on 8 vCPUs (AMD EPYC).", "search for bound states with the learned potential PET-MAD and D3(BJ) (171 atoms): 386 s on 16 vCPUs (Intel Xeon).", "HSE06-D3(BJ) single point, with a search for lower electronic states (171 atoms): 24 s on one H100.", "ωB97M-V single point, with a search for lower electronic states (171 atoms): 72 s on one H100.", "search for low forms with the learned potential PET-MAD and D3(BJ) (160 atoms): 1,865 s on 16 vCPUs (Intel Xeon).", "r²SCAN+rVV10 relaxation of a molecule in the DFT code, with the learned potential OrbMol-v2 choosing the steps, 2 runs (11 atoms): 19 to 21 s each on 16 vCPUs (AMD EPYC).", "a run of the DFT code that needed more memory, 2 runs (11 atoms): 24 to 42 s each on 8 vCPUs (AMD EPYC).", "ωB97M-V single point of a molecule in the DFT code, with a search for lower electronic states (11 atoms): 19 s on one H100.", "ωB97M-V single point of a molecule in the DFT code, with a search for lower electronic states (11 atoms): 17 s on one H200."]}